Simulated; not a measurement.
{"formula": "Mg6AlBi", "space_group": "Amm2", "property": "plasma frequency and Fermi velocity", "method": {"name": "r²SCAN", "program": "The DFT code and BoltzTraP2 26.3.1", "known_error": "In our tests on 28 metals, its plasma frequencies missed the measured ones by 13% in the median and were mostly too high, most of all in the magnets Fe and FeSn, at 1.7 and 2.6 times the measured."}, "notes": ["BoltzTraP2 interpolated the bands from 3478 irreducible k-points. The sums over the Fermi surface are at 300 K, without spin–orbit coupling. The plasma frequency is Drude's, unscreened. All electrons are taken to have one mean free path λ, which isn't calculated. Correlations that make electrons heavier are left out."], "values": {"plasma_frequency_eV": 5.93, "rms_fermi_velocity_1e5_m_per_s": 9.52, "resistivity_times_mean_free_path_1e-16_ohm_m2": 13.9, "lowest_plasma_frequency_eV": 5.59, "highest_plasma_frequency_eV": 6.17, "resistivity_times_mean_free_path_along_best_axis_1e-16_ohm_m2": 12.8, "resistivity_times_mean_free_path_along_worst_axis_1e-16_ohm_m2": 15.6}, "structure": {"cell": {"a": 5.145, "b": 6.481, "c": 10.871}, "sites": [["Mg", "2a", 0, 0, 0], ["Mg", "2a", 0, 0, 0.4947], ["Mg", "4d", 0, 0.2358, 0.247], ["Mg", "4e", 0.5, 0.2492, 0.5779], ["Al", "2b", 0.5, 0, 0.3303], ["Bi", "2b", 0.5, 0, 0.8278]], "relaxed_in": "r²SCAN", "starting_structure": "a calculated one from the Alexandria database"}, "ground_state": {"method": "r²SCAN", "program": "dft", "energy_above_hull_meV_per_atom": 117, "magnetic_order": "none"}, "notes_on_the_results": {"notes": ["The plasma frequency is 6.17 eV along a, 6.02 along c and 5.59 along b, with a root mean square of 5.93. On their own k-mesh, these sums have 0.34 states per eV and atom at the Fermi level.", "The resistivity times λ is 12.8 × 10⁻¹⁶ Ω m² along a, 13.5 along c and 15.6 along b, with a harmonic mean of 13.9."]}, "run_times": {"this_property": ["r²SCAN single point with band energies (8 atoms, 240 k-points, bands at 80 k-points): 11 s on 4 vCPUs (AMD EPYC).", "r²SCAN single point with band energies, 9 runs (8 atoms, 240 k-points): from 13 s (bands at 195 k-points) to 36 s (bands at 483 k-points) on 16 vCPUs, summing to 3.6 min.", "BoltzTraP2, band interpolation and Boltzmann transport, 4 runs (8 atoms, 6 bands): from 12 s (80 irreducible k-points) to 17 s (1,302 irreducible k-points) on 4 vCPUs (Intel Xeon), summing to 54 s.", "BoltzTraP2, band interpolation and Boltzmann transport (8 atoms, 6 bands, 3,478 irreducible k-points): 41 s on 32 vCPUs (Intel Xeon).", "Together these used 84 vCPU-minutes."]}}